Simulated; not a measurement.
{"formula": "BaSiO3", "space_group": "R-3m", "property": "Seebeck coefficient against doping and temperature", "of": {"carriers": "holes"}, "method": {"name": "Boltzmann equation at a constant relaxation time, on HSE06's bands with spin–orbit coupling, as our own script fitted them to its levels and r²SCAN's", "program": "The DFT code and BoltzTraP2 26.3.1"}, "notes": ["BoltzTraP2 interpolated the bands from 81 k-points that symmetry leaves distinct, and misses further points near the edges by about 1 meV.", "Each mass is that of one parabolic band with as many holes and the same conductivity or Seebeck coefficient.", "The values without an axis are for grains of all orientations side by side.", "While one sign of carrier conducts, the coefficient depends on how the relaxation time changes with energy, and not on its length. The second set of values has scattering in proportion to the density of states, which in doped crystals missed measurements by more, nearly always falling short, and sometimes had the wrong sign.", "The highest power factor is sought among the dopings of 10¹⁷ to 10²¹ per cm³ that give the coefficient the carriers' own sign, and leave the Fermi level within 0.5 eV of the gap.", "Doping only moves the Fermi level in the static crystal's bands, which is crude at 10²¹ per cm³. Phonon drag and polarons are left out, and whether the crystal can be so doped or so heated isn't calculated.", "The remaining notes are on the crystal's structure and ground state.", "A real form can lie above another if it is made at high pressure or temperature. DFT can also misrank two forms, as r²SCAN puts rutile above anatase, and hcp Co above bcc.", "The gap in r²SCAN is typically 20 to 30% too narrow, by our tests."], "caution": "Some of these results are doubtful; see the notes after them.", "structure": {"cell": {"a": 5.552, "c": 19.967}, "sites": [["Ba", "3a", 0, 0, 0], ["Ba", "6c", 0, 0, 0.2135], ["Si", "3b", 0, 0, 0.5], ["Si", "6c", 0, 0, 0.3806], ["O", "9e", 0.5, 0, 0], ["O", "18h", 0.1413, 0.8587, 0.5583]], "relaxed_in": "r²SCAN", "starting_structure": "a calculated one from the Materials Project"}, "values": {"net_doping_per_cm3": [1e+18, 1e+19, 1e+20, 1e+21], "seebeck_coefficient_microvolt_per_K": {"300 K": [580, 383, 196, 64], "600 K": [680, 482, 287, 119], "900 K": [740, 542, 346, 165]}, "seebeck_coefficient_with_scattering_by_density_of_states_microvolt_per_K": {"300 K": [518, 322, 139, 14], "600 K": [610, 412, 218, 50], "900 K": [667, 469, 272, 90]}, "seebeck_coefficient_by_axis_microvolt_per_K": {"a": {"300 K": [580, 383, 196, 69], "600 K": [686, 488, 294, 131], "900 K": [750, 552, 356, 175]}, "c": {"300 K": [581, 384, 196, 50], "600 K": [665, 467, 271, 88], "900 K": [715, 517, 320, 133]}}, "conductivity_over_relaxation_time_1e18_per_ohm_m_s": {"300 K": [0.013, 0.13, 1.2, 9.1], "600 K": [0.01, 0.1, 0.97, 7.6], "900 K": [0.0076, 0.076, 0.75, 6.2]}, "conductivity_over_relaxation_time_by_axis_1e18_per_ohm_m_s": {"a": {"300 K": [0.013, 0.13, 1.3, 9.6], "600 K": [0.011, 0.11, 1.0, 8.4], "900 K": [0.0084, 0.084, 0.82, 7.1]}, "c": {"300 K": [0.012, 0.12, 1.1, 8.2], "600 K": [0.0088, 0.088, 0.85, 6.1], "900 K": [0.0061, 0.061, 0.59, 4.5]}}, "fermi_level_below_the_valence_band_top_eV": {"300 K": [-0.11, -0.05, 0.02, 0.15], "600 K": [-0.28, -0.17, -0.04, 0.12], "900 K": [-0.49, -0.31, -0.13, 0.08]}, "conductivity_mass_in_electron_masses": {"300 K": [2.2, 2.2, 2.3, 3.1], "600 K": [2.8, 2.8, 2.9, 3.7], "900 K": [3.7, 3.7, 3.8, 4.5]}, "seebeck_mass_in_electron_masses": {"300 K": [2.0, 2.0, 2.0, 2.2], "600 K": [2.1, 2.1, 2.1, 2.2], "900 K": [2.3, 2.3, 2.3, 2.3]}, "highest_power_factor_over_relaxation_time_1e10_W_per_m_K2_s": {"300 K": 5.1, "600 K": 12, "900 K": 17}, "doping_at_that_power_factor_per_cm3": {"300 K": 2e+20, "600 K": 5e+20, "900 K": 1e+21}, "seebeck_coefficient_at_that_power_factor_microvolt_per_K": {"300 K": 138, "600 K": 159, "900 K": 168}, "gap_of_these_bands_eV": 5.32}, "ground_state": {"method": "r²SCAN", "program": "dft", "energy_above_hull_meV_per_atom": 256, "magnetic_order": "none"}, "notes_on_the_results": {"notes": ["The bands are r²SCAN's, corrected by a fit to HSE06's own levels at 39 k-points. Near the edges the fit misses a point that is left out of it by about 2 meV, on average.", "The bands have a gap of 5.32 eV, against a gap of 4.32 eV in r²SCAN with spin–orbit coupling.", "Within 0.3 eV of their top, the valence bands have maxima at the zone-boundary point k = (0, 0, 1.5) (one valley) and at Γ (one valley, 0.29 eV lower). Here k is in the reciprocal axes of the conventional cell. Valleys with a barrier of under 15 meV between them count as one.", "The remaining notes are on the crystal's structure and ground state.", "The crystal lies 256 meV per atom above another structure of this formula, one from the Materials Project in space group C2/c."], "on_the_method": {"known_error": "In our only tests with gaps over 1 eV in r²SCAN, on three oxides and TiCoSb, whose gaps reach 2.2 eV, it fell short of all 14 measured coefficients, typically by a third."}}, "run_times": {"this_property": ["r²SCAN+SOC single point with band energies, 4 runs (15 atoms, 4×4×4 k-mesh): from 9 s (bands at 5 k-points) to 16 s (bands at 59 k-points) on 16 vCPUs (AMD EPYC), summing to 53 s.", "Gaussian-process model of a hybrid's correction to the bands, 3 runs: 1 s each on 4 vCPUs (AMD EPYC), summing to 3 s.", "HSE06+SOC single point with band energies, 2 runs (15 atoms, 25 k-points, light settings): 88 s (bands at 19 k-points) and 1.7 min (bands at 15 k-points) on 16 vCPUs (AMD EPYC).", "BoltzTraP2, band interpolation and Boltzmann transport (15 atoms, 10 bands, 81 irreducible k-points): 5 s on 4 vCPUs (AMD EPYC).", "BoltzTraP2, band interpolation and search for valleys (15 atoms, 10 bands, 81 irreducible k-points): 2 s on 4 vCPUs (AMD EPYC).", "Together these used 66 vCPU-minutes."]}}